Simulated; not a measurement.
{"formula": "Ni2(SO4)3", "space_group": "C2/c", "property": "Bader charges", "method": {"name": "r²SCAN+U (U = 2.4 eV on Ni), with Bader's analysis of the density", "program": "our DFT code", "known_error": "In our tests on over 100 crystals, our DFT code's and VASP's mean charges of an element differed by 0.01 e in the median, and by about 0.3 e at most, in perchlorates, where our DFT code's match a calculation with all the electrons."}, "notes": ["Sites are numbered by element in the order of the structure's list, and are given only where an element's atoms differ by 0.05 e or more.", "A Bader charge is not an oxidation state: in a salt it's usually smaller, and in an alloy it also counts how the atoms share the space.", "Our own script averages the atoms' charges, and gives any maximum of the density on a bond between two like atoms of a non-metal or metalloid to those atoms.", "Electrons between the atoms, as in an electride, count as an atom's unless the density has a maximum there.", "The remaining notes are on the crystal's structure and ground state.", "r²SCAN+U can choose the wrong magnetic order, or give one to a crystal that really has none."], "caution": "The crystal's structure or ground state is in some doubt; see the notes after the results.", "values": {"mean_charges_e": {"Ni": 1.53, "S": 4.12, "O": -1.28}, "charges_of_unlike_sites_e": {"O1": -1.35, "O2": -1.36, "O3": -1.29, "O4": -1.24, "O5": -1.11, "O6": -1.35}, "mean_basin_volumes_Å3": {"Ni": 8.7, "S": 3.4, "O": 14.3}}, "structure": {"cell": {"a": 12.676, "b": 7.915, "c": 8.786, "beta": 114.26}, "sites": [["Ni", "8f", 0.1265, 0.2514, 0.0183], ["S", "4e", 0, 0.0758, 0.25], ["S", "8f", 0.1465, 0.3665, 0.6716], ["O", "8f", 0.0217, 0.3711, 0.6191], ["O", "8f", 0.0744, 0.182, 0.1989], ["O", "8f", 0.0731, 0.0346, 0.8895], ["O", "8f", 0.1913, 0.4688, 0.1471], ["O", "8f", 0.1803, 0.2417, 0.5769], ["O", "8f", 0.2026, 0.3296, 0.8558]], "relaxed_in": "r²SCAN+U (U = 2.4 eV on Ni)", "starting_structure": "a calculated one from the Materials Project"}, "ground_state": {"method": "r²SCAN+U", "program": "our DFT code", "energy_above_hull_meV_per_atom": 127, "magnetic_order": "antiferromagnetic", "kind_of_order_is_decided_in_this_method": false}, "notes_on_the_results": {"notes": ["The remaining notes are on the crystal's structure and ground state.", "The crystal's relaxation moved far from the starting structure.", "Another structure of this formula, one from the Materials Project in space group R-3, lies 47 meV per atom below the crystal.", "The magnetic order is undecided, since the lowest states are too close to rank with confidence.", "The crystal comes out as a metal with its U, which suits insulators: a U favours moments, and an order of charges or orbitals that would open a gap can be missed."]}, "run_times": {"this_property": ["Our DFT code, r²SCAN+U single point with Bader charges (68 atoms, 120 k-points, spin-polarised): 5.1 min on 16 vCPUs (AMD EPYC)."]}}